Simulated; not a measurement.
{"film": "amorphous In₂O₃", "defect": "one H in an oxygen vacancy", "series": "Single H atoms in oxygen vacancies in amorphous In₂O₃, from site to site", "method": "Plane-wave PAW DFT in our DFT code, at the one k-point (¼, ¼, ¼) and at the film's own fixed lattice. r²SCAN found the structures, with the middle of a smooth cutoff at 330 eV in the searches and then at 540 eV. HSE06, DD-PBE0 and HISS are single points at those structures, at 510 eV. DD-PBE0 has 1/ε∞ = 0.243 of exact exchange, by the film's calculated ε∞, and HISS is a double range-separated hybrid. An even number of electrons was relaxed without spin, and then tested for a lower magnetic state in r²SCAN, but in the hybrids only at saddles with a narrow gap. \"HSE06, relaxed\" is no single point, but has each structure converged again in HSE06. At each charge DFT relaxed starting structures about the site, and for a full shell that stayed there a learned potential proposed more. The lowest form at the site was taken, which needn't be the lowest in the cell. Where hops were searched, it then settled, step by step, into any lower minimum that it reaches with its electrons kept, either over less than 0.2 eV or, if that minimum is no hop away, by a way no higher than its lowest hop. Values are for the settled form unless they say otherwise. Only forms with the H on metal were searched, and a hydroxyl beside trapped electrons may lie lower. Further electrons count as the defect's if a metal within 4.2 Å of the H has a good share of them, so their trap may be a new bond beside it. Some starts at −1 moved metals or an O by 1 to 3 Å to make room for one, and how fast such a form arises is unknown. The learned potential followed up only the first round of those starts, and only where that gave a new or lower form. A formation energy has the Fermi level at the conduction edge, counts O from ½O₂ and H from ½H₂ at rest, and has Kumagai and Oba's correction for a charge's images. A level (q/q′) is the Fermi level at which those charges tie. Levels are counted from the same method's conduction edge in the perfect cell, with its atoms at rest, so a negative one is in the gap and a positive one in the band. That edge is at Γ, from a 2×2×2 mesh. Electrons that spread over more than a quarter of the atoms are the band's, and give no value. Atoms' shares and charges, lengths and harmonic wavenumbers are r²SCAN's. A free energy adds the ideal gas and three modes for each atom that comes or goes, and no other change in the film's vibrations or edges. To see whether the glass itself had relaxed, each full shell's form was undone, with any missing O put back in the best of up to 25 holes. A form one hop away wasn't, and may include such a gain. It's the end of one of the lowest few hops, and others may end lower. In, Ga and Zn count as bonded to O within 2.65, 2.35 and 2.5 Å, and to H within 2.45, 2.2 and 2.25. A bond to O is broken or made if it passes that by 0.15 Å on both sides. Coordinates are in Å from the O, the vacant site, the H or the middle of two H.", "film's_making": "The film is modelled by 7 cubic, periodic and stoichiometric cells of 180 atoms, with no surface and no hydrogen of their own. A learned potential cooled each from a melt, at 30 K/ps from 1,900 to 700 K, at no pressure. Most compositions were cooled more slowly, but those like this one then tend to crystallise. 5 more of this film's cells were dropped for beginning to crystallise. r²SCAN relaxed the cells to zero pressure, though a cube keeps a shear stress of about 1 GPa, and aged them: it put a vacancy (neutral, and +2) or a proton at each O, or a hydride beside each metal atom, relaxed, undid that and relaxed again, and kept any form that was over 0.04 eV lower with no O–O or metal–metal bond. A wider search can still find lower ones. A sputtered or ALD film isn't made so, and its structure may differ.", "known_errors": "At 34 sites r²SCAN's search was repeated with twice the effort and another seed. Of their 60 forms, 49 kept their energy within 0.05 eV. Seven came out lower, by up to 0.4 eV (about 30% of r²SCAN's gap), and four higher, by up to 0.75. Forms in five compositions were relaxed again in cells eight times as large, in r²SCAN at the lower cutoff and with no new search. Some bare vacancies then gave their electrons to the band, and fell by 0.4 to 1.5 eV (30% of r²SCAN's gap or more), so the small cell can hold forms that a film wouldn't. They were all three neutral ones whose filled level lay within 0.3 eV of the conduction edge, three of 13 from there to 0.7, and seven of nine at +1 within 0.6, but none of 13 deeper forms. With electrons kept at the defect, 39 levels moved by 0.05 eV (root mean square; 4% of that gap), and 81 formation energies by 0.06, but 20 others, in which more than five atoms move over 0.5 Å, by 0.18 (15%). At the same structures, 16 r²SCAN levels differed in VASP by 0.04 eV, and 40 formation energies by 0.07 (root mean squares; 3 and 5% of the gap). From each method's conduction edge, 29 levels lay on average 0.57 eV higher in r²SCAN than in the RPA with G₀W₀'s edge, and 0.40 higher in HSE06 (19 and 14% of G₀W₀'s gap). DD-PBE0's and HISS's differed from the RPA's by 2 and 5% of it (root mean squares), though their gaps are 17% wider. Those tests were made before starts that rearrange the film were added at −1. With about twice the starts, that form's energy then stayed within 0.05 eV at 11 of 16 sites, fell at two, by up to 0.7 eV (about half of r²SCAN's gap), and rose at three, by up to 0.5. In cells eight times as large, 20 forms with two electrons trapped beside one H were relaxed again too. Five of the nine whose filled level lay over r²SCAN's conduction edge or within 0.3 eV of it gave them to the band, but none of 11 deeper ones. With their electrons kept, their levels moved by 0.05 eV (root mean square; 3% of r²SCAN's gap). ", "lab_check": "We found no measured thermodynamic level or formation energy of this defect in an amorphous film, so those and their trends with composition are unchecked. In crystalline ZnO, r²SCAN makes H on an O site a shallow donor, as is observed. Five of hydrogen's harmonic wavenumbers in crystalline ZnO and In₂O₃ were 5.3% from measured ones in r²SCAN (root mean square, with the stretches' anharmonicity taken out), which just misses our bar of 5%. This defect's two were 8% low and 5% high. HSE06's gap of amorphous InGaZnO₄ is 21% under measured ones, and DD-PBE0's and HISS's are 8 to 9% over.", "cell": {"atoms": "In72 O108", "side_Å": 13.59, "film's_density_g/cm³": 6.77}, "site": "cell 7, site 91 (In4), an O that was chosen at random, apart from its cell's others", "that_O_in_the_perfect_film": {"its_metals_(and_how_many_O_each_has)": "In at 2.12 Å (6 O), In at 2.12 Å (6 O), In at 2.18 Å (6 O), In at 2.25 Å (5 O)", "Bader_charge_e": -1.29, "electron's_potential_energy_over_the_mean_at_O_eV": -0.42, "atoms_within_3.5_Å_xyz": "O 0.00 0.00 0.00; In 0.93 -0.37 1.86; In 0.65 1.27 -1.57; In -0.05 -1.99 -0.88; In -2.15 0.12 0.67; O -1.07 0.60 2.47; O -2.24 -1.32 -0.94; O 0.67 -2.45 1.10; O -0.08 -0.78 -2.73; O -1.44 1.76 -2.04; O 0.80 3.05 -0.50; O 1.35 1.72 2.46; O -2.38 -1.53 1.95; O 2.76 0.94 -1.89; O 2.12 -2.43 -1.34"}, "cell's_gap_eV": {"r²SCAN": 1.05, "HSE06": 2.04, "DD-PBE0": 2.67, "HISS": 3.0, "HSE06, relaxed": 2.14}, "calculated_static_permittivity_in_the_correction": 15.9, "charges": [{"charge": "+1", "starting_structures": "28", "hydrogen_is": "H on metal", "hydrogen": [{"nearest_O_Å": 2.604, "its_metals": "In at 1.90 Å (5 O), In at 1.92 Å (5 O), In at 2.37 Å (5 O)", "Bader_charge_e": -0.48}], "from_the_chosen_site_Å": 0.59, "film's_change": {"furthest_move": "O by 0.83 Å", "move_over_0.5_Å": "2 O and 1 In", "bonds_broken": "1 In–O", "bonds_made": "2 In–O"}, "atoms_within_3.5_Å_xyz": "H 0.00 0.00 0.00; In 0.31 -0.41 1.83; In 0.15 1.21 -1.49; In -0.64 -2.13 -0.82; O -0.60 -0.73 -2.43; O 0.03 -2.48 1.12; O -1.63 0.53 2.27; O 0.24 2.98 -0.42; O 2.27 0.83 -1.87; O 0.79 1.63 2.51; O -2.76 -1.31 -0.70; O 2.42 -1.03 1.81; O 1.56 -2.51 -1.24; O -1.96 1.72 -2.02; In -3.31 -0.02 1.13", "H's_wavenumbers_cm⁻¹": [1541, 792, 546], "formation_energy_eV": {"r²SCAN": 2.87, "HSE06": 2.87, "DD-PBE0": 3.15, "HISS": 3.53, "HSE06, relaxed": 2.88}, "of_which_the_images'_correction_in_r²SCAN_eV": 0.06, "a_lower_form_one_hop_away": {"hop": "from H on metal to a hydroxyl", "barrier_in_r²SCAN_eV": 1.44, "formation_energy_eV": {"r²SCAN": 2.05, "HSE06": 2.06, "DD-PBE0": 2.35, "HISS": 3.01, "HSE06, relaxed": 2.06}}, "to_add_for_a_free_energy_eV": {"note": "Those two gases can't be in equilibrium together. In H₂, water sets a far lower potential for O, which wasn't calculated."}}, {"charge": "0", "starting_structures": "5, of which 4 gave electrons to the conduction band", "hydrogen_is": "H on metal", "hydrogen": [{"nearest_O_Å": 2.75, "its_metals": "In at 1.84 Å (5 O), In at 1.92 Å (5 O)", "Bader_charge_e": -0.45}], "trapped_electrons": {"of_the_highest_filled_level": "In with 4 O has 33% (and gains 0.54 e)"}, "from_the_chosen_site_Å": 0.53, "film's_change": {"furthest_move": "O by 2.38 Å", "move_over_0.5_Å": "4 O and 5 In", "bonds_broken": "9 In–O", "bonds_made": "10 In–O"}, "trapped_electrons'_Kohn–Sham_level_eV": {"r²SCAN": -0.14, "HSE06": -0.58, "DD-PBE0": -1.17, "HISS": -1.12, "HSE06, relaxed": -0.59}, "formation_energy_eV": {"r²SCAN": 5.12, "HSE06": 5.08, "DD-PBE0": 5.08, "HISS": 5.53, "HSE06, relaxed": 5.05}}, {"charge": "−1", "starting_structures": "92, of which 75 gave electrons to the conduction band, 3 went to another place or bonding and 1 trapped their charge elsewhere in the film", "hydrogen_is": "H on metal", "hydrogen": [{"nearest_O_Å": 2.75, "its_metals": "In at 1.82 Å (5 O), In at 1.91 Å (5 O)", "Bader_charge_e": -0.45}], "trapped_electrons": {"of_the_highest_filled_level": "In with 4 O has 28% (and gains 0.83 e), In with 4 O has 6% (and gains 0.21 e)", "closest_of_those_metals": "In–In at 3.15 Å, against 3.97 in the perfect film"}, "from_the_chosen_site_Å": 0.62, "film's_change": {"furthest_move": "O by 2.63 Å", "move_over_0.5_Å": "4 O and 5 In", "bonds_broken": "9 In–O", "bonds_made": "10 In–O"}, "atoms_within_3.5_Å_xyz": "H 0.00 0.00 0.00; In 0.06 1.02 -1.51; In 0.24 -0.49 1.83; O -0.02 -2.50 1.15; O 0.17 2.89 -0.49; O -0.69 -0.93 -2.75; O -1.80 0.30 2.38; O 0.66 1.55 2.49; O 2.26 0.85 -1.80; In -1.76 -2.68 -0.08; O 2.39 -1.02 1.92; O -2.02 1.55 -2.05; O 1.81 -2.55 -1.21", "H's_wavenumbers_cm⁻¹": [1704, 659, 483], "trapped_electrons'_Kohn–Sham_level_eV": {"r²SCAN": 0.1, "HSE06": -0.27, "DD-PBE0": -0.85, "HISS": -0.64, "HSE06, relaxed": -0.35}, "formation_energy_eV": {"r²SCAN": 5.47, "HSE06": 5.29, "DD-PBE0": 5.02, "HISS": 5.52, "HSE06, relaxed": 5.23}, "of_which_the_images'_correction_in_r²SCAN_eV": 0.07, "to_add_for_a_free_energy_eV": {"note": "Those two gases can't be in equilibrium together. In H₂, water sets a far lower potential for O, which wasn't calculated."}}], "level_(+1/−1)_from_the_conduction_edge_eV": {"r²SCAN": 1.3, "HSE06": 1.21, "DD-PBE0": 0.94, "HISS": 0.99, "HSE06, relaxed": 1.18}, "that_level_with_the_lower_forms_one_hop_away_eV": {"r²SCAN": 1.71, "HSE06": 1.61, "DD-PBE0": 1.34, "HISS": 1.25, "HSE06, relaxed": 1.58}, "stable_charge_at_the_conduction_edge,_before_any_hop": {"r²SCAN": "+1", "HSE06": "+1", "DD-PBE0": "+1", "HISS": "+1", "HSE06, relaxed": "+1"}, "those_methods_agree_on_it": true, "formation_energy_of_this_site's_vacancy_with_no_H,_before_any_settling_elsewhere,_by_charge_eV": {"+2": {"r²SCAN": 2.83, "HSE06": 2.95, "DD-PBE0": 3.52, "HISS": 4.12, "HSE06, relaxed": 3.02}, "0": {"r²SCAN": 3.76, "HSE06": 3.66, "DD-PBE0": 3.67, "HISS": 4.3, "HSE06, relaxed": 3.63}}, "energy_of_filling_it_from_H₂,_for_each_H,_with_electrons_at_the_conduction_edge_eV": {"from charge 0 to +1": {"r²SCAN": -0.89, "HSE06": -0.8, "DD-PBE0": -0.52, "HISS": -0.77, "HSE06, relaxed": -0.75}, "from charge +2 to +1": {"r²SCAN": 0.04, "HSE06": -0.09, "DD-PBE0": -0.37, "HISS": -0.59, "HSE06, relaxed": -0.14}}, "notes": ["At charge 0, in r²SCAN, HSE06 and relaxed HSE06, the highest filled level lies over the conduction edge or within 0.6 eV of it, so in a larger cell the band may take its electrons.", "At charge −1, in r²SCAN and HSE06, the highest filled level lies over the conduction edge or within 0.3 eV of it, so in a larger cell the band may take its electrons."], "note_on_the_runs": "A run of rough relaxations has up to four, with the time of all and the steps of the longest.", "run_times": ["rough r²SCAN relaxations of a search, in our DFT code, 15 runs (180 atoms): 52 to 362 s each on 8 vCPUs (AMD EPYC, Intel Xeon).", "relaxations with a learned potential, and not DFT (180 atoms): 6 s on one shared H100.", "rough r²SCAN relaxations of a search, in our DFT code, 42 runs (180 atoms): 113 to 3,767 s each on 4 vCPUs (AMD EPYC, AMD EPYC 9755, Intel Xeon).", "r²SCAN relaxation and single point, in our DFT code, 5 runs (180 atoms): 343 to 843 s each on 8 vCPUs (AMD EPYC, AMD EPYC 9755, Intel Xeon).", "single points in HSE06, DD-PBE0, HISS, with the search for lower states, in our DFT code, 3 runs (180 atoms): 47 to 142 s each on one H100.", "HSE06 relaxation and single point, in our DFT code, 4 runs (180 atoms): 21 to 67 s each on one H100.", "single points in HSE06, DD-PBE0, HISS, with the search for lower states, in our DFT code, 2 runs (180 atoms): 41 to 46 s each on one H200.", "HSE06 relaxation and single point, in our DFT code (180 atoms): 21 s on one H200.", "r²SCAN force constants by finite differences, in our DFT code, 3 runs (180 atoms): 285 to 485 s each on 8 vCPUs (AMD EPYC, AMD EPYC 9755).", "the molecule O₂ in each method, in our DFT code (2 atoms): 53 s on one H200.", "the molecule H₂ in each method, in our DFT code (2 atoms): 69 s on one H200.", "r²SCAN relaxation and single point, in our DFT code (180 atoms): 17 s on one H200.", "single points in r²SCAN, HSE06, DD-PBE0, HISS, with the search for lower states, in our DFT code (180 atoms): 144 s on one H200.", "single points in HSE06, with the search for lower states, in our DFT code (180 atoms): 45 s on one H200."]}